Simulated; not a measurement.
{"formula": "BaSi6N8", "space_group": "Imm2", "property": "refractive index and optical absorption", "method": {"name": "r²SCAN by independent particles, moved to HSE06's gap, without excitons, local fields, phonons or spin–orbit coupling", "program": "dft", "known_error": "In our tests on 54 crystals with direct gaps over 1.2 eV, it missed the refractive index measured below the gap by 3% on average, while Abbe numbers were about a quarter too high, and absorption near the edge was often only half the measured."}, "notes": ["Coordinates of k are in the reciprocal axes of the conventional cell.", "The remaining notes are on the crystal's structure and ground state.", "The gap in r²SCAN is typically 20 to 30% too narrow, by our tests."], "structure": {"cell": {"a": 7.938, "b": 9.357, "c": 4.841}, "sites": [["Ba", "2a", 0, 0, 0], ["Si", "4d", 0, 0.3715, 0.4835], ["Si", "8e", 0.2011, 0.3391, 0.9884], ["N", "4c", 0.2154, 0, 0.5445], ["N", "4d", 0, 0.3176, 0.1386], ["N", "8e", 0.1794, 0.2982, 0.6371]], "relaxed_in": "r²SCAN", "starting_structure": "a calculated one from the Materials Project"}, "values": {"refractive_index_at_long_wavelengths": 2.05, "electronic_permittivity": 4.21, "refractive_index_at_589_nm": 2.09, "refractive_index_at_589_nm_by_polarisation": {"along a": 2.07, "along b": 2.09, "along c": 2.11}, "birefringence_at_long_wavelengths": 0.035, "birefringence_at_589_nm": 0.04, "abbe_number": 38, "onset_of_direct_absorption_at_1_per_μm_eV": 4.94, "onset_above_band_gap_eV": 0.42, "onset_of_direct_absorption_at_10_per_μm_eV": 5.62, "direct_absorption_at_589_nm_per_μm": 0, "efficiency_of_an_ideal_solar_cell_0.5_μm_thick_by_direct_absorption_percent": 0.0}, "ground_state": {"method": "r²SCAN", "program": "dft", "energy_above_hull_meV_per_atom": 0, "magnetic_order": "none"}, "notes_on_the_results": {"notes": ["Every transition is moved up by 0.76 eV, which makes the least direct gap 4.94 eV, as in HSE06. The band gap in HSE06 is 4.52 eV, and without phonons nothing is absorbed between the two.", "The transition across r²SCAN's least direct gap, at a point near k = (0.67, 0, 0.06), is weak: its Kane energy 2|p|²/m is 0.18 eV, as a mean over polarisations (0.37 along a, 0.00 along b and 0.18 along c). The first transition at that point whose mean Kane energy is 1 eV or more lies 1.26 eV higher.", "Some polarisation reaches 1 per μm at 4.94 eV, and at 5.22 eV all of them do, a spread of 0.28 eV. By axis, it is first reached at 4.94 eV along a, 5.22 eV along b and 4.94 eV along c.", "Up to 12 eV, the mean ε₂, smoothed, has peaks of 5.0 at 7.3 eV and 5.2 at 9.6 eV.", "The onsets share the error of HSE06's gap. In our tests on crystals other than halides to which it gave 4 to 6 eV, HSE06 missed 14 measured band gaps by 0.4 eV on average, nearly always too narrow, and 28 edges of absorption by as much, either way."]}, "run_times": {"this_property": ["HSE06 single point with band energies (15 atoms, 32 k-points, bands at 2 k-points): 56 s on 16 vCPUs (Intel Xeon).", "r²SCAN single point with independent-particle optics, 2 runs (15 atoms, 96 k-points): 14 s (1 k-point for the optics, 30 empty bands) and 4.9 min (47 empty bands) on 4 vCPUs (AMD EPYC).", "Together these used 36 vCPU-minutes."]}}